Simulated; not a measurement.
{"material": "HfSeS on MoSe₂", "family": "stacked monolayers of transition-metal dichalcogenides", "design": {"first": "MoSe2", "second": "HfSeS"}, "what": "The band offsets of one monolayer on another. The barrier for an electron is the second sheet's conduction edge less the first's, and for a hole the first's valence edge less the second's. Where a sheet's two faces are of different elements, the one named last faces the other sheet. A polar sheet's free structure may be given either way up. No sheet's stability was tested. Structures are Cartesian, in Å.", "method": "Each free sheet is relaxed in r²SCAN+rVV10 within its structure type, after a rough relaxation in PBEsol. Its band edges against the vacuum are HSE06's, with r²SCAN's shift by spin–orbit coupling. A slightly strained common cell, relaxed in r²SCAN+rVV10, adds the dipole that joining makes. It stands for a twisted or incommensurate stack, on which the spacing and binding depend. The sheets' mixing of states and screening of each other are left out, as are excitons, and an alloy is one ordered cell. All is in VASP, without spin polarisation.", "check_against_measurements": {"summary": "Five measured barriers for electrons, all between dichalcogenides of Mo, W or Pt, were missed by 0.07 eV on average, and the difference between two that share a sheet by 0.13 eV, against 0.29 for predicting no change. Three are differences of excitons' energies that neglect their binding, so are probably too small (Baranowski 2017, Catanzaro 2023, Zhao 2024), one is converted from a valence offset (Li 2021, with Goryca 2019's gaps), and the only one from tunnelling spectra was missed by 0.26 eV (Zhang 2025). No polar sheet, no sheet of Zr, Hf or Pd, and no gap or binding energy was checked.", "properties": {"barrier for electrons": {"bar": "missed, with only five measured junctions and four independent changes, where it asks for six of each (their error in a change was 0.13 eV, against 0.29 for predicting none)", "least_change_taken_as_resolved": "0.3 eV"}}, "failed": {"barrier for holes": "an error in a change of 1.12 eV, against a bar of 0.35 and 1.07 for predicting no change, mostly through three doubtful measurements among nine"}}, "first": {"name": "MoSe2", "formula": "MoSe2", "structure_type": "trigonal prisms, like MoS₂", "edges_against_the_facing_vacuum_eV": {"r2SCAN": {"valence": -5.551, "conduction": -3.987}, "HSE06": {"valence": -5.744, "conduction": -3.84}, "HSE06_with_spin_orbit_shift": {"valence": -5.643, "conduction": -3.849}}, "edges_in_this_cell's_zone": ["K", "K"], "gap_eV": 1.795, "least_direct_gap_eV": 1.795, "vacuum_rise_from_far_to_facing_side_eV": 0.0, "before_relaxing": {"symbols": ["Se", "Mo", "Se"], "cell": [[3.3536, 0.0, 0.0], [-1.6768, 2.904303, 0.0], [0.0, 0.0, 17.349461]], "positions": [[-0.0, 1.936202, 7.0], [0.0, 0.0, 8.674731], [-0.0, 1.936202, 10.349461]]}, "relaxed": {"symbols": ["Se", "Mo", "Se"], "cell": [[3.307754, 0.0, 0.0], [-1.653877, 2.864599, 0.0], [0.0, 0.0, 17.318361]], "positions": [[-0.0, 1.909733, 7.0], [-0.0, 0.0, 8.65918], [-0.0, 1.909733, 10.318361]]}}, "second": {"name": "HfSeS", "formula": "HfSeS", "structure_type": "octahedra, like CdI₂", "edges_against_the_facing_vacuum_eV": {"r2SCAN": {"valence": -6.076, "conduction": -4.917}, "HSE06": {"valence": -6.325, "conduction": -4.769}, "HSE06_with_spin_orbit_shift": {"valence": -6.178, "conduction": -4.767}}, "edges_in_this_cell's_zone": ["Γ", "M"], "gap_eV": 1.411, "least_direct_gap_eV": 2.289, "vacuum_rise_from_far_to_facing_side_eV": -0.069, "before_relaxing": {"symbols": ["S", "Hf", "Se"], "cell": [[3.6465, 0.0, 0.0], [-1.82325, 3.157962, 0.0], [0.0, 0.0, 17.129279]], "positions": [[-0.0, 2.105308, 7.0], [0.0, 0.0, 8.438812], [1.82325, 1.052654, 10.129279]]}, "relaxed": {"symbols": ["S", "Hf", "Se"], "cell": [[3.689182, 0.0, 0.0], [-1.844591, 3.194925, 0.0], [0.0, 0.0, 16.992775]], "positions": [[-0.0, 2.12995, 7.0], [-0.0, 0.0, 8.385896], [1.844591, 1.064975, 9.992775]]}}, "alignment": "type II, with electrons in HfSeS and holes in MoSe₂, 0.91 eV apart", "barriers_from_first_into_second_eV": {"electron": -0.886, "hole": 0.502}, "stack": {"principal_strains": [[-0.0082, -0.0082], [0.0084, 0.0084]], "spacing_A": 3.432, "rigid_binding_meV_per_A2": 15.41, "rise_of_second_sheet_by_the_dipole_eV": 0.032, "before_relaxing": {"symbols": ["Se", "Mo", "Se", "Se", "Mo", "Se", "Se", "Mo", "Se", "Se", "Mo", "Se", "Se", "Mo", "Se", "Se", "Mo", "Se", "Se", "Mo", "Se", "Se", "Mo", "Se", "Se", "Mo", "Se", "S", "Hf", "Se", "S", "Hf", "Se", "S", "Hf", "Se", "S", "Hf", "Se", "S", "Hf", "Se", "S", "Hf", "Se", "S", "Hf", "Se"], "cell": [[9.842296, 0.0, 0.0], [-4.921148, 8.523678, 0.0], [0.0, 0.0, 23.650136]], "positions": [[-0.0, 1.894151, 7.0], [0.0, 0.0, 8.65918], [-0.0, 1.894151, 10.318361], [-1.640383, 4.735377, 7.0], [-1.640383, 2.841226, 8.65918], [-1.640383, 4.735377, 10.318361], [-3.280766, 7.576603, 7.0], [-3.280765, 5.682452, 8.65918], [-3.280766, 7.576603, 10.318361], [3.280765, 1.894151, 7.0], [3.280765, 0.0, 8.65918], [3.280765, 1.894151, 10.318361], [1.640382, 4.735377, 7.0], [1.640383, 2.841226, 8.65918], [1.640382, 4.735377, 10.318361], [-0.0, 7.576603, 7.0], [-0.0, 5.682452, 8.65918], [-0.0, 7.576603, 10.318361], [6.56153, 1.894151, 7.0], [6.561531, 0.0, 8.65918], [6.56153, 1.894151, 10.318361], [4.921148, 4.735377, 7.0], [4.921148, 2.841226, 8.65918], [4.921148, 4.735377, 10.318361], [3.280765, 7.576603, 7.0], [3.280765, 5.682452, 8.65918], [3.280765, 7.576603, 10.318361], [5.231148, 3.011226, 13.657361], [5.934169, 5.040673, 15.043257], [3.825106, 4.634784, 16.650136], [1.013021, 7.881899, 13.657361], [6.63719, 1.387668, 15.043257], [4.528127, 0.981779, 16.650136], [1.716042, 4.228894, 13.657361], [2.419063, 6.258341, 15.043257], [0.31, 5.852452, 16.650136], [2.419063, 0.575889, 13.657361], [3.122084, 2.605337, 15.043257], [1.013021, 2.199447, 16.650136], [-1.799064, 5.446562, 13.657361], [-1.096042, 7.47601, 15.043257], [-3.205106, 7.07012, 16.650136], [8.746253, 1.793558, 13.657361], [-0.393021, 3.823005, 15.043257], [7.340211, 3.417115, 16.650136], [4.528127, 6.664231, 13.657361], [0.31, 0.17, 15.043257], [3.122084, 8.287788, 16.650136]]}, "relaxed": {"symbols": ["Se", "Mo", "Se", "Se", "Mo", "Se", "Se", "Mo", "Se", "Se", "Mo", "Se", "Se", "Mo", "Se", "Se", "Mo", "Se", "Se", "Mo", "Se", "Se", "Mo", "Se", "Se", "Mo", "Se", "S", "Hf", "Se", "S", "Hf", "Se", "S", "Hf", "Se", "S", "Hf", "Se", "S", "Hf", "Se", "S", "Hf", "Se", "S", "Hf", "Se"], "cell": [[9.842296, 0.0, 0.0], [-4.921148, 8.523678, 0.0], [0.0, 0.0, 23.741584]], "positions": [[0.000426, 1.893567, 7.001014], [0.000325, -0.000606, 8.673076], [0.005064, 1.895027, 10.339748], [-1.640875, 4.734806, 7.00033], [8.202477, 2.838771, 8.670311], [-1.639282, 4.73049, 10.334706], [-3.281002, 7.576477, 7.001865], [-3.281311, 5.681878, 8.671893], [-3.28082, 7.574451, 10.345648], [3.281266, 1.894172, 7.001461], [3.279213, 0.000643, 8.672211], [3.282422, 1.896755, 10.344171], [1.640827, 4.73568, 7.0], [1.642022, 2.841642, 8.669653], [1.639803, 4.738899, 10.332144], [-0.000513, 7.577108, 7.000801], [-0.001126, 5.682675, 8.667663], [-0.004788, 7.575411, 10.338877], [6.56135, 1.893831, 7.001565], [6.560475, 2e-05, 8.672005], [6.562237, 1.892554, 10.345214], [4.92129, 4.735303, 7.001634], [4.921997, 2.841481, 8.672882], [4.92095, 4.735446, 10.345102], [3.280824, 7.576985, 7.001668], [3.281849, 5.684034, 8.67107], [3.278116, 7.578737, 10.344381], [5.230095, 3.012322, 13.769911], [5.934228, 5.040587, 15.145023], [3.825798, 4.635385, 16.74108], [1.017602, 7.882271, 13.774071], [6.636683, 1.38693, 15.144693], [4.527682, 0.981902, 16.740823], [1.71601, 4.225288, 13.779829], [2.419569, 6.259152, 15.146029], [0.310207, 5.852807, 16.740418], [2.418334, 0.57574, 13.770681], [3.122974, 2.606006, 15.145323], [1.012535, 2.198941, 16.740443], [-1.799987, 5.45102, 13.777722], [-1.097369, 7.476567, 15.145609], [-3.205532, 7.07075, 16.741584], [8.743076, 1.793587, 13.773219], [-0.392927, 3.822259, 15.147064], [7.339851, 3.416711, 16.74038], [4.529031, 6.663432, 13.769823], [0.310132, 0.169576, 15.14469], [3.122889, 8.287126, 16.740882]]}}, "run_times": ["r²SCAN+rVV10 relaxation of a free sheet in VASP, on 10×10 k-points (3 atoms): 293 s on 16 vCPUs (Intel Xeon).", "r²SCAN and HSE06 bands of a free sheet in VASP, on 18×18 k-points (3 atoms): 258 s on 16 vCPUs (Intel Xeon).", "r²SCAN bands of a free sheet with spin–orbit coupling in VASP, on 36×36 k-points (3 atoms): 449 s on 16 vCPUs (Intel Xeon).", "r²SCAN+rVV10 relaxation of a free sheet in VASP, on 9×9 k-points (3 atoms): 1,118 s on 16 vCPUs (AMD EPYC).", "r²SCAN and HSE06 bands of a free sheet in VASP, on 12×12 k-points (3 atoms): 145 s on 16 vCPUs (Intel Xeon).", "r²SCAN bands of a free sheet with spin–orbit coupling in VASP, on 24×24 k-points (3 atoms): 318 s on 16 vCPUs (Intel Xeon).", "r²SCAN+rVV10 search for the stack's spacing in VASP, on 3×3 k-points (48 atoms): 1,250 s on 16 vCPUs (AMD EPYC).", "r²SCAN+rVV10 relaxation of the stack in VASP, on 3×3 k-points (48 atoms): 1,287 s on 16 vCPUs (AMD EPYC).", "r²SCAN+rVV10 energy and dipole of the stack in VASP, on 3×3 k-points (48 atoms): 1,016 s on 16 vCPUs (AMD EPYC).", "r²SCAN+rVV10 energy and dipole of the stack's lower sheet in VASP, on 3×3 k-points (27 atoms): 1,001 s on 16 vCPUs (AMD EPYC).", "r²SCAN+rVV10 energy and dipole of the stack's upper sheet in VASP, on 3×3 k-points (21 atoms): 614 s on 16 vCPUs (AMD EPYC)."]}